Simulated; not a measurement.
{"formula": "C2H7N5O4", "space_group": "P2_1/c", "property": "refractive index and optical absorption", "method": {"name": "r²SCAN+rVV10 by independent particles, moved to HSE06's gap, without excitons, local fields, phonons or spin–orbit coupling", "program": "dft", "known_error": "In our tests on three crystals of molecules or rare-gas atoms the refractive index was 6 to 9% too high, partly because their relaxed cells are denser than the measured ones."}, "notes": ["Local fields, which are strong in a molecule or a molecular ion, would lower the index most along its bonds, and can halve the birefringence, though they hardly changed a carbonate's.", "The onsets rest on HSE06's gap, which is too narrow in such crystals, and leave out excitons, which lower a real edge and so take back much of that error, or reverse it. In our two tests, that gap lay 0.3 and 0.4 eV above the measured edge of absorption.", "Coordinates of k are in the reciprocal axes of the conventional cell.", "The remaining notes are on the crystal's structure and ground state.", "In a crystal of molecules, the gap in r²SCAN+rVV10 was typically 35 to 45% narrower than by G₀W₀ in our tests."], "structure": {"cell": {"a": 3.397, "b": 17.121, "c": 10.598, "beta": 91.15}, "sites": [["C", "4e", 0.0202, 0.196, 0.0187], ["C", "4e", 0.3423, 0.0028, 0.6501], ["H", "4e", 0.0667, 0.5842, 0.5374], ["H", "4e", 0.1522, 0.199, 0.6023], ["H", "4e", 0.1988, 0.7155, 0.0881], ["H", "4e", 0.1858, 0.0949, 0.1073], ["H", "4e", 0.2571, 0.6903, 0.6518], ["H", "4e", 0.1875, 0.0337, 0.5759], ["H", "4e", 0.2724, 0.2191, 0.1897], ["O", "4e", 0.2062, 0.6066, 0.0451], ["O", "4e", 0.3222, 0.5176, 0.6607], ["O", "4e", 0.4356, 0.1188, 0.7393], ["O", "4e", 0.4753, 0.1185, 0.2752], ["N", "4e", 0.0581, 0.1192, 0.0295], ["N", "4e", 0.1307, 0.7267, 0.587], ["N", "4e", 0.1353, 0.2426, 0.1135], ["N", "4e", 0.3632, 0.5766, 0.1428], ["N", "4e", 0.5074, 0.5463, 0.7524]], "relaxed_in": "r²SCAN+rVV10", "starting_structure": "a measured one from the Crystallography Open Database"}, "values": {"refractive_index_at_long_wavelengths": 1.8, "electronic_permittivity": 3.24, "refractive_index_at_589_nm": 1.89, "refractive_index_at_589_nm_by_polarisation": {"at 26° from a": 1.45, "at 27° from c": 1.98, "along b": 2.16}, "birefringence_at_long_wavelengths": 0.569, "birefringence_at_589_nm": 0.71, "abbe_number": 10, "onset_of_direct_absorption_at_1_per_μm_eV": 3.62, "onset_above_band_gap_eV": 0.08, "onset_of_direct_absorption_at_10_per_μm_eV": 3.62, "direct_absorption_at_589_nm_per_μm": 0, "efficiency_of_an_ideal_solar_cell_0.5_μm_thick_by_direct_absorption_percent": 0.8}, "ground_state": {"method": "r²SCAN+rVV10", "program": "dft", "energy_above_hull_meV_per_atom": 412, "magnetic_order": "none"}, "notes_on_the_results": {"notes": ["Every transition is moved up by 0.83 eV, which makes the least direct gap 3.62 eV, as in HSE06. The band gap in HSE06 is 3.54 eV, and without phonons nothing is absorbed between the two.", "The transition across r²SCAN+rVV10's least direct gap, at a point near k = (0.06, 0.03, 0.24), is weak: its Kane energy 2|p|²/m is 0.93 eV, as a mean over polarisations. Several states lie at each end, and the Kane energy is summed over those at one end. The first transition at that point whose mean Kane energy is 1 eV or more lies 0.07 eV higher. But absorption is strong just above that gap, so the transition across the least direct gap doesn't describe the edge.", "The polarisations' onsets lie close together: their spread, from where one reaches 1 per μm to where all do, is 0.04 eV.", "Up to 11 eV, the mean ε₂, smoothed by 0.1 eV, has 6 peaks, of which the lowest in energy and the most prominent are 7.0 at 3.8 eV, 3.6 at 5.3 eV, 0.91 at 6.1 eV and 3.7 at 7.6 eV."]}, "run_times": {"this_property": ["HSE06 single point with band energies (72 atoms, 28 k-points, bands at 8 k-points): 73 s on 32 vCPUs (Intel Xeon).", "r²SCAN+rVV10 single point with independent-particle optics (72 atoms, 28 k-points, 14-point k-mesh for the optics, 288 bands, k·p interpolation between the k-points): 50 s on 16 vCPUs (Intel Xeon).", "r²SCAN+rVV10 single point with independent-particle optics (72 atoms, 28 k-points, 1 k-point for the optics, 97 empty bands): 40 s on 16 vCPUs (Intel Xeon).", "Together these used 63 vCPU-minutes."]}}